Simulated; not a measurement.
{"formula": "Ti8V2Fe", "space_group": "C2/m", "property": "Bader charges", "method": {"name": "r²SCAN, with Bader's analysis of the density", "program": "our DFT code", "known_error": "In our tests on over 100 crystals, our DFT code's and VASP's mean charges of an element differed by 0.01 e in the median, and by about 0.3 e at most, in perchlorates, where our DFT code's match a calculation with all the electrons."}, "notes": ["Sites are numbered by element in the order of the structure's list, and are given only where an element's atoms differ by 0.05 e or more.", "A Bader charge is not an oxidation state: in a salt it's usually smaller, and in an alloy it also counts how the atoms share the space.", "Our own script averages the atoms' charges, and gives any maximum of the density on a bond between two like atoms of a non-metal or metalloid to those atoms.", "Electrons between the atoms, as in an electride, count as an atom's unless the density has a maximum there.", "The remaining notes are on the crystal's structure and ground state.", "r²SCAN puts the magnetic metals Cr, Fe and Co too low in energy beside many of their compounds, so one that has been made can seem unstable, most of all where that element is among its competing phases.", "r²SCAN can give a metal moments that are too large, or that the real one lacks, and can choose the wrong order."], "values": {"mean_charges_e": {"Ti": 0.54, "V": -0.98, "Fe": -2.37}, "charges_of_unlike_sites_e": {"Ti1": 0.67, "Ti2": 0.49, "Ti3": 0.38, "Ti4": 0.63}, "mean_basin_volumes_Å3": {"Ti": 14.5, "V": 20.6, "Fe": 23.0}}, "structure": {"cell": {"a": 14.409, "b": 4.404, "c": 5.921, "beta": 106.73}, "sites": [["Ti", "4i", 0.1047, 0, 0.4163], ["Ti", "4i", 0.1517, 0, 0.9102], ["Ti", "4i", 0.3244, 0, 0.7954], ["Ti", "4i", 0.4796, 0, 0.241], ["V", "4i", 0.2978, 0, 0.3363], ["Fe", "2a", 0, 0, 0]], "relaxed_in": "r²SCAN", "starting_structure": "a calculated one from the Alexandria database"}, "ground_state": {"method": "r²SCAN", "program": "our DFT code", "energy_above_hull_meV_per_atom": 80, "magnetic_order": "ferrimagnetic"}, "run_times": {"this_property": ["Our DFT code, r²SCAN single point with Bader charges (11 atoms, 576 k-points, spin-polarised): 57 s on 16 vCPUs (AMD EPYC)."]}}